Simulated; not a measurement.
{"formula": "ScInF4", "space_group": "C2/c", "property": "point defect", "of": {"defect": "Sn on In's site"}, "method": {"name": "r²SCAN supercell at one k-point, searched from several starting structures in PBEsol, corrected for its size, and set against HSE06's band edges", "program": "VASP 6.6.1, with our DFT code for the band edges and the permittivity, and pydefect 0.10.1 for the correction"}, "notes": ["Charges from +1 to −1 were calculated, in a supercell of 60 atoms whose images lie 10.3 Å apart. There, at one mean-value k-point, away from Γ, VASP relaxed eight defect structures with PBEsol, and then, with r²SCAN, the best at each charge that the defect held. A relaxation stops, often at its first step in the second functional, once it is predicted to gain under 4 meV more in the first or 8 meV in the second, and that gain is counted. One that runs out of steps may have up to 50 meV left. The size correction (after Kumagai and Oba) uses a static permittivity of 13 to 39 by axis.", "Only the nearest neighbours are listed, so longer bonds may be left out.", "The remaining notes are on the crystal's structure and ground state.", "The gap of a halide in r²SCAN is typically 25 to 35% too narrow, by our tests."], "caution": "Some of these results are doubtful; see the notes after them.", "structure": {"cell": {"a": 13.426, "b": 5.235, "c": 5.733, "beta": 106.05}, "sites": [["Sc", "4c", 0.25, 0.25, 0], ["In", "4e", 0, 0.2521, 0.25], ["F", "8f", 0.1078, 0.1024, 0.9403], ["F", "8f", 0.2084, 0.4564, 0.6865]], "relaxed_in": "r²SCAN", "starting_structure": "a calculated one from the Alexandria database"}, "values": {"stable_charges": null, "transition_levels": null, "formation_energy_with_fermi_level_at_valence_band_top_eV": null, "formation_energy_with_fermi_level_in_mid_gap_eV": null}, "ground_state": {"method": "r²SCAN", "program": "our DFT code", "energy_above_hull_meV_per_atom": 16, "magnetic_order": "none"}, "notes_on_the_results": {"notes": ["The band edges are HSE06's, by our DFT code, 3.7 eV apart. Aligned by the mean electrostatic potential, HSE06's valence-band top lies 0.20 eV below r²SCAN's, and its conduction-band bottom 0.46 eV above r²SCAN's, whose gap is 3.00 eV with the supercell's settings. Unless it is said below, a deep level stays put while those edges move, so its depth changes by that edge's shift.", "The defect's levels aren't settled, since at a charge of −1 the whole cell rearranged. Started from the same rearrangement, the perfect supercell gains nothing that matters in PBEsol, so the rearrangement is the defect's own, and reaches too far for this cell.", "The study goes on without counting those runs of the defect, so none of the numbers below is settled. That leaves no calculated state at a charge of −1, though one there may be stable. It may lie far lower, so any formation energy below may be far too high, and any charge beyond those that were calculated is a guess. As the Fermi level rises through the gap, the defect's charge goes from +1 to 0. (+1/0) lies 2.59 eV above the valence-band top and 1.08 eV below the conduction-band bottom. A missing state could only deepen the donor level.", "At a charge of +1, it has 4 F at 2.14 to 2.41 Å, where In had 4 F at 2.42 to 2.70 Å. At a charge of 0, with one unpaired electron and 63% of the atoms' spin on one Sn, it has 3 F at 2.25 to 2.85 Å, where In had 4 F at 2.42 to 2.70 Å (of which 1 F is now 2.97 Å away).", "Formation energy, not settled: 1.15 eV with the Fermi level in mid-gap (−0.68 eV at the valence-band top and 1.91 eV at the conduction-band bottom), under the conditions of growth that favour the defect most, with chemical potentials, counted from the elements at 0 K, of 0.00 eV for Sn and 0.00 eV for In, in equilibrium with elemental In and elemental Sn. Where the energy is below zero, the defect would form until it had moved the Fermi level. These energies put the crystal 16 meV per atom above its competing phases of other formulas, which is within the functional's error, so it is taken as level with them, which narrows the chemical potentials' range or fixes them.", "At a charge of 0 the defect can capture a hole from the valence-band top, which frees 2.59 eV. Its luminescence isn't settled, since its levels aren't, so these numbers are only for information. The atoms then move, by 6.8 amu^½ Å in mass-weighted distance, and give 1.38 eV to phonons, so the emission peaks at 1.21 eV. Of that relaxation, 0.50 eV is the correction for the cell's size, mostly for the ions' polarisation beyond it. The motion and its forces are only those within the cell. By the forces that set off that motion, the phonons' mean energy is 28 meV, and so the Huang–Rhys factor is 50. That makes the band 0.46 eV wide at half its height in the cold, and 0.66 eV at 300 K. The two states' parabolas cross 0.27 eV up, which is the classical barrier to capture without light. Any error in HSE06's gap passes into these energies.", "At a charge of −1 at least one starting structure didn't settle, or rearranged the whole cell, and is left out.", "These further numbers aren't settled. A state at a charge of −1 isn't counted, since the whole cell rearranged. If it is counted, then by r²SCAN's own states, at +1, 0 and −1, (+1/−1) lies 1.36 eV below the conduction-band bottom."], "on_the_method": {"known_error": "Twenty donors' levels were 0.15 eV from measured ones on average, but the seven deeper than 0.1 eV were 0.4 off and the worst 1.4; formation energies were 0.5 eV off for Schottky and Frenkel pairs, nearly all in halides, and a like calculation of neutral oxygen vacancies was 0.8 eV off."}}, "run_times": {"this_property": ["Our DFT code, r²SCAN single point (12 atoms, 48 k-points): 6 s on 4 vCPUs (AMD EPYC).", "Our DFT code, HSE06 single point with band energies (12 atoms, 48 k-points, bands at 2 k-points): 67 s on 16 vCPUs (AMD EPYC).", "Our DFT code, r²SCAN single point with band energies (12 atoms, 100 k-points, bands at 4 k-points): 9 s on 4 vCPUs (AMD EPYC).", "Our DFT code, r²SCAN DFPT Γ-point phonons, permittivity and Born charges with their ground state (12 atoms, 75 k-points, further k-points of its own for the field's response): 51 s on 16 vCPUs (AMD EPYC).", "pydefect, finite-size charge corrections, 10 runs: 2 to 3 s each on 4 vCPUs, summing to 26 s.", "Its runs, timed or not, include those on the perfect crystal, and any on an element, but not those behind its hull of competing phases."]}}